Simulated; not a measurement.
{"formula": "Cu2HgSiSe4", "space_group": "Pmn2_1", "property": "doping limits", "method": {"name": "r²SCAN supercells of the charged native defects, at one k-point, corrected for their size, and set against HSE06's band edges", "program": "VASP 6.6.1, with our DFT code for the band edges and the permittivity, and pydefect 0.10.1 for the correction", "known_error": "Where two crystals' limits differed by 0.75 eV or more, the one with the lower value had reached the higher measured carrier density in 26 of 26 p-type pairs, mostly against three oxides, and 36 of 47 n-type ones, and in wide gaps the limits can be too hopeful by 0.7 eV or more."}, "notes": ["A limit is the Fermi level at which the first of these native defects costs nothing, and says nothing of whether a dopant dissolves or is shallow.", "The remaining notes are on the crystal's structure and ground state.", "The ground state's two gaps alone don't show whether spin–orbit coupling has inverted the bands.", "r²SCAN puts Cu's and Ag's filled d levels too high, so such a compound's gap is typically 0.6 to 1.1 eV too narrow, and can close."], "values": {"host_band_gap_eV": 1.05, "p_type_limit_above_valence_band_eV": 0.1, "n_type_limit_below_conduction_band_eV": 0.33, "growth_for_these_limits": "the best for each doping"}, "structure": {"cell": {"a": 8.035, "b": 6.81, "c": 6.589}, "sites": [["Cu", "4b", 0.2517, 0.1738, 0], ["Hg", "2a", 0, 0.6493, 0.002], ["Si", "2a", 0, 0.3214, 0.4939], ["Se", "2a", 0, 0.2886, 0.8426], ["Se", "2a", 0, 0.6492, 0.4066], ["Se", "4b", 0.2268, 0.1574, 0.3642]], "relaxed_in": "r²SCAN", "starting_structure": "a calculated one from the Materials Project"}, "ground_state": {"method": "r²SCAN", "program": "our DFT code", "energy_above_hull_meV_per_atom": 0, "magnetic_order": "none"}, "notes_on_the_results": {"notes": ["The limits are from vacancies of Cu, Hg, Si and Se; the vacancy of a whole SiSe₄ ion; interstitial Cu, Hg, Si and Se; the antisites Se on Cu, Se on Hg, Se on Si, Cu on Se, Hg on Se, Hg on Cu, Si on Cu, Si on Hg, Cu on Hg, Cu on Si and Si on Se. Net charges are in brackets, with any spin. With its electrons paired, each is taken at its usual charges, or, if it has none, at growing charges of both signs, up to one that is too great for it, and beyond 4 only as far as its ions' full charges lead. Unpaired electrons are tried where one of those states has a level for them. A listed state needn't be the defect's stable one anywhere in the gap, and at a high charge may include carriers that the host traps beside it. No molecular ion was calculated as an interstitial. The supercell has 48 atoms, and its images lie 9.5 Å apart. There, at one mean-value k-point, away from Γ, VASP relaxed 108 defect structures with PBEsol, and then, with r²SCAN, each defect's best at each charge that it held. A relaxation stops, often at its first step in the second functional, once it is predicted to gain under 4 meV more in the first or 8 meV in the second, and that gain is counted. One that runs out of steps may have up to 50 meV left. The size correction (after Kumagai and Oba) uses a static permittivity of 11.8 to 17.4 by axis, from our DFT code's perturbation theory with r²SCAN. That functional gives this crystal a direct gap of only 0.30 eV, so the permittivity is a rough one, from a coarse k-mesh that avoids the points of high symmetry.", "Aligned by the mean electrostatic potential, HSE06's valence-band top lies 0.58 eV below r²SCAN's, and its conduction-band bottom 0.16 eV above r²SCAN's, whose gap is 0.31 eV with the supercell's settings. These values leave out spin–orbit coupling, which narrows the ground state's gap by 0.02 eV. The chemical potentials are bounded by the crystal's competing phases, calculated in our DFT code with r²SCAN at 0 K. Any lower form of its own formula is ignored.", "p-type limit: 0.10 eV, counted from the valence-band top into the gap. With the Fermi level there, Hg on Cu (+) costs nothing. By HSE06's edges that is too near the edge to tell whether p-type doping is hindered. This is in the growth that favours p-type doping most, with chemical potentials, counted from the elements at 0 K, of −0.12 eV for Cu, −0.06 eV for Hg, −0.68 eV for Si and −0.46 eV for Se, in equilibrium with solid Cu₃SiSe₄ from OQMD, solid Hg₂SiSe₄ (structure by analogy) and solid HgSe from the Materials Project. The limit depends on how stable solid Cu₃SiSe₄ really is, for which only a predicted structure was used.", "In that growth, with the Fermi level at the valence-band top, the formation energies, in the order in which the donors would pin it, are −0.10 eV for Hg on Cu (+), 0.42 eV for Hg on Se (2+), 0.93 eV for Si on Cu (3+), 0.42 eV for interstitial Cu (+), 0.89 eV for interstitial Hg (2+), 0.95 eV for Si on Hg (2+), 1.18 eV for the Se vacancy (2+), 1.56 eV for Si on Cu (2+, spin 1/2), 3.43 eV for the SiSe₄ vacancy (4+), 1.86 eV for interstitial Si (2+), 1.11 eV for Hg on Se (+, spin 1/2), 1.48 eV for Si on Hg (+, spin 1/2), 1.49 eV for interstitial Hg (+, spin 1/2), 1.86 eV for Se on Cu (+), 1.94 eV for the Se vacancy (+, spin 1/2) and 2.71 eV for Cu on Se (+). Hg on Cu (+) has 4 Se at 2.62 to 2.66 Å, where Cu had 4 Se at 2.40 to 2.43 Å.", "n-type limit: 0.33 eV, counted from the conduction-band bottom into the gap. With the Fermi level there, the Cu vacancy (−) costs nothing. This is in the growth that favours n-type doping most, with chemical potentials, counted from the elements at 0 K, of −0.06 eV for Cu, 0.00 eV for Hg, −0.61 eV for Si and −0.52 eV for Se, in equilibrium with elemental Hg, solid Cu₃SiSe₄ from OQMD and solid HgSe from the Materials Project. The limit depends on how stable solid Cu₃SiSe₄ really is, for which only a predicted structure was used.", "In that growth, with the Fermi level at the conduction-band bottom, the formation energies, in the order in which the acceptors would pin it, are −0.33 eV for the Cu vacancy (−), −0.25 eV for Cu on Hg (−), −0.07 eV for the Hg vacancy (2−), 0.37 eV for Cu on Si (2−, spin 1/2), 0.81 eV for Cu on Si (3−), 1.54 eV for the Si vacancy (3−, spin 1/2), 2.07 eV for the Si vacancy (4−), 1.42 eV for the Se vacancy (2−), 0.84 eV for the Hg vacancy (−, spin 1/2), 3.41 eV for Hg on Se (4−), 2.60 eV for Cu on Se (3−), 2.98 eV for Hg on Se (3−, spin 1/2), 2.26 eV for Si on Se (2−), 1.14 eV for the Se vacancy (−, spin 1/2), 2.30 eV for Cu on Se (2−, spin 1/2), 2.33 eV for Hg on Se (2−), 3.04 eV for interstitial Se (2−), 1.59 eV for Cu on Se (−), 1.91 eV for Si on Se (−, spin 1/2), 2.06 eV for Hg on Se (−, spin 1/2) and 2.88 eV for interstitial Se (−, spin 1/2). Where a defect costs more at a greater charge, by these energies it never takes that charge with the Fermi level in the gap. Around the Cu vacancy (−), its 4 nearest Se (at first 2.40 to 2.43 Å away) move about 0.1 Å inwards.", "The SiSe₄ vacancy (3+), interstitial Si (4+), interstitial Si (3+), Se on Cu (3+), Se on Cu (2+), Se on Hg (4+), Se on Hg (2+), Se on Hg (3+), Se on Hg (+), Se on Si (2+), Se on Si (+), Cu on Se (3+), Cu on Se (2+), Hg on Se (4+) and Hg on Se (3+) are left out, since each doesn't hold that charge here, and takes electrons from the valence band or from distant atoms. Interstitial Se (3−) is left out, since it doesn't hold that charge here, and gives electrons to the conduction band or to distant atoms. Whether a defect holds a charge was tested only in PBEsol or r²SCAN, so a state that is left out might be held with the Fermi level between r²SCAN's band edge and HSE06's. The p-type limit lies beyond r²SCAN's own band edge, so such a state could pin the Fermi level sooner. A hole or an electron in a wide orbital that is made of a band's own states is taken to move with that band's edge from r²SCAN to HSE06. The formation energies above include that change, which is 1.17 eV for Cu on Se (+), 0.58 eV for the Hg vacancy (−, spin 1/2), 0.16 eV for Hg on Se (−, spin 1/2) and 0.16 eV for Hg on Se (3−, spin 1/2)."]}, "run_times": {"this_property": ["Our DFT code, HSE06 single point with band energies (16 atoms, 54 k-points, bands at 1 k-point): 3.5 min on 16 vCPUs (AMD EPYC).", "Our DFT code, r²SCAN single point with band energies (16 atoms, 54 k-points, bands at 4 k-points): 27 s on 4 vCPUs (AMD EPYC).", "Our DFT code, r²SCAN DFPT permittivity and Born charges with their ground state (16 atoms, 36 k-points): 6.0 min on 16 vCPUs (AMD EPYC).", "Our DFT code, r²SCAN DFPT Γ-point phonons with their ground state (16 atoms, 36 k-points): 62 min on 16 vCPUs (AMD EPYC).", "pydefect, finite-size charge corrections, 146 runs: 1 to 3 s each on 4 vCPUs, summing to 5.0 min.", "Its runs, timed or not, include those on the perfect crystal, and any on an element, but not those behind its hull of competing phases."]}}